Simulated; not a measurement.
{"formula": "Cs2KI3", "space_group": "P-3m1", "property": "electric field gradients and quadrupole couplings", "method": {"name": "r²SCAN+rVV10", "program": "dft", "known_error": "In our tests on 74 crystals, 83 quadrupole couplings of various elements lay typically 10% from the measured ones, and within 25% four times in five, though small ones can be far off."}, "notes": ["The gradients are for atoms at rest. Vzz is the tensor's principal value of largest size. A coupling is the size of eQVzz/h, for the isotope's tabulated quadrupole moment Q (Stone, IAEA, INDC(NDS)-0833, 2021). A site's number counts its element's sites in the structure's order.", "Spin–orbit coupling is left out, which can move the gradients at and beside I. In our tests it moved some heavy elements' by next to nothing, and Bi's in Bi₂Se₃ by over half.", "The remaining notes are on the crystal's structure and ground state.", "The gap of a halide in r²SCAN+rVV10 is typically 25 to 35% too narrow, by our tests.", "With spin–orbit coupling a gap in r²SCAN+rVV10 is usually too narrow, so it needn't be nearer the real one than the gap without."], "structure": {"cell": {"a": 5.234, "c": 13.061}, "sites": [["Cs", "2d", "1/3", "2/3", 0.322], ["K", "1a", 0, 0, 0], ["I", "1b", 0, 0, 0.5], ["I", "2d", "1/3", "2/3", 0.8563]], "relaxed_in": "r²SCAN+rVV10", "starting_structure": "a calculated one from the Open Quantum Materials Database"}, "values": {"sites": {"Cs": {"Vzz_1e21_V_per_m2": -2.12, "asymmetry": 0.0, "isotope": "133Cs", "quadrupole_coupling_size_MHz": 0.176, "highest_NQR_line_MHz": 0.038}, "K": {"Vzz_1e21_V_per_m2": 0.54, "asymmetry": 0.0, "isotope": "39K", "quadrupole_coupling_size_MHz": 0.794, "highest_NQR_line_MHz": 0.397}, "I1": {"Vzz_1e21_V_per_m2": 1.85, "asymmetry": 0.0, "Vzz_axis": "along c", "isotope": "127I", "quadrupole_coupling_size_MHz": 30.8, "highest_NQR_line_MHz": 9.25}, "I2": {"Vzz_1e21_V_per_m2": -1.12, "asymmetry": 0.0, "Vzz_axis": "along c", "isotope": "127I", "quadrupole_coupling_size_MHz": 18.6, "highest_NQR_line_MHz": 5.57}}}, "ground_state": {"method": "r²SCAN+rVV10", "program": "dft", "energy_above_hull_meV_per_atom": 34, "magnetic_order": "none"}, "notes_on_the_results": {"notes": ["By Löwdin's projections, I1's p orbital along the axis of Vzz holds 1.78 electrons, and the two across it 1.80 each on average; I2's p orbital along the axis of Vzz holds 1.86 electrons, and the two across it 1.86 each on average. These counts move charge from anions to cations, so they compare only between sites with like neighbours, and to about 0.03 electron. In our tests an imbalance of under 0.2 electron followed the gradient poorly."]}, "run_times": {"this_property": ["r²SCAN+rVV10 single point with electric field gradients (6 atoms, 144 k-points): 19 s on 4 vCPUs (Intel Xeon).", "r²SCAN+rVV10 single point (6 atoms, 144 k-points): 11 s on 4 vCPUs (AMD EPYC).", "Together these used 2.0 vCPU-minutes."]}}